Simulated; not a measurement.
{"formula": "CaIr2Zn9", "space_group": "I4_1/amd", "property": "Mössbauer parameters", "of": {"nucleus": "193Ir"}, "method": {"name": "r²SCAN", "program": "dft", "known_error": "These runs use's own PAW data, which differ from the ground state's."}, "notes": ["Spin–orbit coupling is left out, which can move the gradients at and beside Ir. In our tests it moved some heavy elements' by next to nothing, and Bi's in Bi₂Se₃ by over half."], "structure": {"origin_choice": 2, "cell": {"a": 10.455, "c": 6.897}, "sites": [["Ca", "4a", 0, 0.75, 0.125], ["Ir", "8d", 0, 0, 0.5], ["Zn", "4b", 0, 0.25, 0.375], ["Zn", "32i", 0.1219, 0.0414, 0.1831]], "relaxed_in": "r²SCAN", "starting_structure": "a calculated one from the Alexandria database"}, "values": {"sites": {"Ir": {"isomer_shift_mm_per_s": 0.1, "quadrupole_splitting_mm_per_s": 2.34, "Vzz_1e21_V_per_m2": 13.8, "asymmetry": 0.79, "Vzz_axis": "towards a neighbouring Zn"}}}, "ground_state": {"method": "r²SCAN", "program": "dft", "energy_above_hull_meV_per_atom": 27, "magnetic_order": "none"}, "notes_on_the_results": {"notes": ["The parameters are for atoms at rest. Velocities are for the γ ray of 73 keV. The splitting has the sign of eQVzz, for the ground level's tabulated quadrupole moment Q of +751 mb (Stone, IAEA, INDC(NDS)-0833, 2021).", "By Löwdin's projections in the DFT code, Ir's d orbitals hold 8.66 electrons, and dxy + dx²−y² − (dxz + dyz)/2 − dz² is +0.02, with z along the axis of Vzz. These counts move charge from anions to cations, so they compare only between sites with like neighbours, and to about 0.03 electron. A positive imbalance makes Vzz more positive, but uneven p orbitals, which aren't counted, often outweigh it.", "The isomer shift is against Ir metal, from the density at the nucleus by a straight line that is fitted to the measured shifts of 7 sites. So few sites make the known error itself unsure, and five of them are complex ions, which we calculated in salts of our own choice."]}, "run_times": {"this_property": ["r²SCAN single point with electric field gradients (24 atoms, 500 k-points): 69 s on 4 vCPUs (Intel Xeon).", "r²SCAN single point with electric field gradients on a coarser k-mesh as a check (24 atoms, 256 k-points): 94 s on 4 vCPUs (Intel Xeon).", "r²SCAN single point (24 atoms, 256 k-points): 15 s on 16 vCPUs (AMD EPYC).", "Together these used 15 vCPU-minutes."]}}